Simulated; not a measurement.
{"formula": "K2PaUTe4", "space_group": "P2/m", "property": "orbital make-up of the electronic states", "method": {"name": "r²SCAN+rVV10, with Löwdin's projections of the states", "program": "our DFT code", "known_error": "In our tests on 61 crystals, our DFT code and VASP agreed within 0.05 eV on a centre and 1 point on a share nine times in ten, but another choice of orbitals often changes a share by 10 to 60% of itself, and typically moves a centre by 0.1 eV, or by 0.3 for an early metal's d and 0.7 for a metal's p."}, "notes": ["Our DFT code projects the states on free atoms' orbitals, made orthogonal by Löwdin's method, and our own script averages over energy, so counts and shares are approximate.", "A shell's centre is the mean energy of the middle 80% of its filled states, over all its element's atoms, and its marks are the means around their 10% and 90% points. Its count includes its share of the bonds, so a formally empty shell has one too.", "Energies are from the Fermi level, and states are counted down to −12 eV, or −17 for K 3p, Pa 6d, U 6d, Te 5s and Te 5p. A shell may have gaps between its marks, so its centre is a mean and needn't be a level. Weight in a distant band can pull a mark far out, and the centre too.", "In reality the 5f states of Pa and U are much changed by spin–orbit coupling and by correlation, which are left out, so their figures are only a rough guide.", "Densities of states are of both spins, and are converged to about 5%, except beside narrow peaks and in dips. Those at the Fermi level are averaged over about 0.1 eV, so beside a steep edge they take in its tail.", "The empty d shell of K isn't projected on, though those of Ca, Sr and Ba are. So the other atoms' figures take in part of that weight, and can read up to about a fifth higher than they would beside one of those three.", "The rest of the states lies in shells that aren't named, such as most elements' outer s, or in no orbital, as between the atoms. Most metals' empty p shells aren't projected on, so their neighbours' counts and shares take in part of that weight.", "The d shells of Pa and U are wide enough to take in part of the neighbours' states, so their weight in the filled states and at the Fermi level can be too high.", "These states are calculated without spin–orbit coupling, which would split Te 5p.", "The remaining notes are on the crystal's structure and ground state.", "Few compounds of Pa have been made, so a missing competing phase is likelier than usual.", "A partly filled 5f shell has several states in r²SCAN, and a calculation can end in one that is up to 0.1 eV per atom above the lowest, with another gap and another ranking of the magnetic orders. In our tests, r²SCAN's volumes for metals with moments on uranium, plutonium or americium ran from 6% too small to 15% too large.", "The ground state's moments on protactinium and uranium are the spins alone, without the orbital moments that spin–orbit coupling brings. The real moments on protactinium and uranium, and their order, may be quite different, and in many such metals they vanish.", "DFT can miss strong correlation in the 5f bands of protactinium and uranium, so the real states at the Fermi level may be quite different.", "r²SCAN+rVV10 can give a metal moments that are too large, or that the real one lacks, and can choose the wrong order."], "caution": "The crystal's structure or ground state is in some doubt; see the notes after the results.", "structure": {"cell": {"a": 7.793, "b": 4.443, "c": 8.639, "beta": 107.03}, "sites": [["K", "1a", 0, 0, 0], ["K", "1e", 0.5, 0.5, 0], ["Pa", "1f", 0, 0.5, 0.5], ["U", "1g", 0.5, 0, 0.5], ["Te", "2m", 0.2387, 0, 0.7196], ["Te", "2n", 0.2572, 0.5, 0.2802]], "relaxed_in": "r²SCAN+rVV10", "starting_structure": "a calculated one from the Alexandria database"}, "values": {"filled_shells": {"K 3p": {"electrons_per_atom": 6.0, "centre_eV": -15.23, "lower_mark_eV": -15.3, "upper_mark_eV": -15.2}, "Pa 6d": {"electrons_per_atom": 2.5, "centre_eV": null, "lower_mark_eV": null, "upper_mark_eV": -0.7}, "Pa 5f": {"electrons_per_atom": 1.9, "centre_eV": -0.78, "lower_mark_eV": -3.0, "upper_mark_eV": -0.1}, "U 6d": {"electrons_per_atom": 2.2, "centre_eV": null, "lower_mark_eV": null, "upper_mark_eV": -1.0}, "U 5f": {"electrons_per_atom": 3.1, "centre_eV": -0.87, "lower_mark_eV": -2.3, "upper_mark_eV": -0.6}, "Te 5s": {"electrons_per_atom": 1.7, "centre_eV": -11.57, "lower_mark_eV": -11.9, "upper_mark_eV": -11.0}, "Te 5p": {"electrons_per_atom": 4.6, "centre_eV": -3.21, "lower_mark_eV": -4.3, "upper_mark_eV": -2.4}}, "states_at_the_fermi_level_per_eV_per_atom": 0.29, "mean_states_per_eV_per_atom_in_ranges_from_the_fermi_level": {"−1.5 to 0 eV": 0.42, "−0.3 to 0 eV": 0.55, "0 to 0.3 eV": 0.28, "0 to 1.5 eV": 1.33}, "shares_at_the_fermi_level_percent": {"Pa 5f": 48, "U 6d": 19, "Pa 6d": 15, "U 5f": 7, "Te 5p": 7, "the rest": 5}, "states_at_the_fermi_level_per_eV_per_atom_of_its_element": {"Pa 6d": 0.35, "Pa 5f": 1.1, "U 6d": 0.43, "U 5f": 0.16, "Te 5s": 0.003, "Te 5p": 0.038}}, "ground_state": {"method": "r²SCAN+rVV10", "program": "our DFT code", "energy_above_hull_meV_per_atom": 9, "magnetic_order": "antiferromagnetic", "kind_of_order_is_decided_in_this_method": false}, "notes_on_the_results": {"notes": ["Part of Pa 6d lies far down, among the s bands, which pull its lower mark down to −10.4 eV, and can pull its centre too, which comes out at −3.83 eV, so neither is given as a value.", "Part of U 6d lies far down, among the s bands, which pull its lower mark down to −10.6 eV, and can pull its centre too, which comes out at −3.90 eV, so neither is given as a value.", "Within 1.5 eV of the Fermi level the density of states, per eV and atom and averaged over about 0.1 eV, is highest (2.88) at +1.45 eV. Unaveraged, it is under 0.002, as in a gap or a very light band, from about −1.88 to −0.98 eV.", "The remaining notes are on the crystal's structure and ground state.", "The magnetic order is undecided, since the lowest states are too close to rank with confidence.", "Spin–orbit coupling takes the ground state's density of states at the Fermi level from 0.29 to 0.39 per eV per atom."]}, "run_times": {"this_property": ["Our DFT code, r²SCAN+rVV10 single point with density of states (16 atoms, 120 k-points, 540-point k-mesh for the density of states, spin-polarised): 2.1 min on 16 vCPUs (AMD EPYC)."]}}